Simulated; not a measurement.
{"formula": "BaInN", "space_group": "C2/m", "property": "magnetic ground state among collinear orders", "method": {"name": "r²SCAN+rVV10", "program": "dft", "known_error": "On metals with no moment on V to Ni or in an f shell in our tests, it told rightly whether a magnet has a net moment or is an antiferromagnet in 4 of 7, gave moments to 7 of 18 that have no magnetic order, and made weak magnets' moments several times too large. Its competing phases and elements may have used any of our builds. Put on one zero, their energies agreed within 0.13 meV per atom in nine of ten, but about one magnetic run in fifty ended in another state."}, "notes": ["The moments are spins alone, and a site's is that within a sphere whose radius is about 0.4 of its atom's shortest bond."], "caution": "Some of these results are doubtful; see the notes after them.", "structure": {"cell": {"a": 8.348, "b": 4.661, "c": 8.528, "beta": 106.39}, "sites": [["Ba", "4i", 0.0906, 0, 0.3167], ["In", "4i", 0.3316, 0, 0.9843], ["N", "4i", 0.4243, 0, 0.4694]], "relaxed_in": "r²SCAN+rVV10", "starting_structure": "a calculated one from the Alexandria database"}, "values": {"magnetic_order": "antiferromagnetic", "kind_of_order_is_decided_in_this_method": true, "net_moment_μB_per_formula_unit": 0.0, "site_moments_μB": {"N": [0.15, -0.15]}, "list_of_orders": [{"order": "weak moments", "energy_meV_per_magnetic_atom": -14.7}, {"order": "no moments", "energy_meV_per_magnetic_atom": 0}]}, "ground_state": {"method": "r²SCAN+rVV10", "program": "dft", "energy_above_hull_meV_per_atom": 82}, "notes_on_the_results": {"notes": ["By their coarse meshes of k-points, the list's energies can be several meV off.", "Spins are parallel out to 1.22 Å, and opposed in all of the N–N pairs at 3.88 Å and in none at 4.66 Å. Only some starts reach its moments, and DFT often gives such a metal moments that the real one lacks, so this one's may not be real.", "This is the lowest state found from six collinear starts. The list's distances and energies, per N, are from rougher runs with fewer k-points, on the structure relaxed from parallel spins. With the two compared states relaxed and with the full k-points, this state lies 15.7 meV per N below the state without moments."]}}